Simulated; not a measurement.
{"formula": "Zr4PdZn3", "space_group": "P4/mmm", "property": "electric field gradients and quadrupole couplings", "method": {"name": "r²SCAN", "program": "our DFT code", "known_error": "In our tests on 74 crystals, none a known magnet or with a U, 83 quadrupole couplings lay typically 10% from the measured ones, but small ones can be far off, and in four salts with nearly degenerate d orbitals Fe's Mössbauer splittings were mostly 1.6 to 3 times too large."}, "notes": ["The gradients are for atoms at rest. Vzz is the tensor's principal value of largest size. A coupling is the size of eQVzz/h, for the isotope's tabulated quadrupole moment Q (Stone, IAEA, INDC(NDS)-0833, 2021). A site's number counts its element's sites in the structure's order.", "The gradient at Pd is what is left of large parts that cancel. In our repeats of gradients over 0.3 × 10²¹ V/m² that passed our other checks, our DFT code's and VASP's sizes differed by over a quarter at 3 of 36 sites of Pd and 12 of 55 of Pt.", "The gradients are those of the magnetic state, whose order, uneven filling of the orbitals or slight distortion can give a site a gradient or an asymmetry that the structure's symmetry forbids. Where it makes a site's atoms differ, the largest is given. An NQR line leaves out the hyperfine field of that order, which would split it."], "caution": "Some of these results are doubtful; see the notes after them.", "structure": {"cell": {"a": 3.326, "c": 13.293}, "sites": [["Zr", "2g", 0, 0, 0.1259], ["Zr", "2g", 0, 0, 0.3755], ["Pd", "1c", 0.5, 0.5, 0], ["Zn", "1d", 0.5, 0.5, 0.5], ["Zn", "2h", 0.5, 0.5, 0.2515]], "relaxed_in": "r²SCAN", "starting_structure": "a calculated one from the Alexandria database"}, "values": {"sites": {"Zr1": {"Vzz_1e21_V_per_m2": -0.85, "asymmetry": 0.0, "isotope": "91Zr", "quadrupole_coupling_size_MHz": 3.63, "highest_NQR_line_MHz": 1.09}, "Zr2": {"Vzz_1e21_V_per_m2": -0.9, "asymmetry": 0.0, "isotope": "91Zr", "quadrupole_coupling_size_MHz": 3.82, "highest_NQR_line_MHz": 1.15}, "Pd": {"Vzz_1e21_V_per_m2": -6.96, "asymmetry": 0.0, "isotope": "105Pd", "quadrupole_coupling_size_MHz": 111, "highest_NQR_line_MHz": 33.3}, "Zn1": {"Vzz_1e21_V_per_m2": 0.22, "asymmetry": 0.0, "Vzz_axis": "along c", "isotope": "67Zn", "quadrupole_coupling_size_MHz": 0.643, "highest_NQR_line_MHz": 0.193}, "Zn2": {"Vzz_1e21_V_per_m2": 0.3, "asymmetry": 0.0, "Vzz_axis": "along c", "isotope": "67Zn", "quadrupole_coupling_size_MHz": 0.874, "highest_NQR_line_MHz": 0.262}}}, "ground_state": {"method": "r²SCAN", "program": "our DFT code", "energy_above_hull_meV_per_atom": 34, "magnetic_order": "ferromagnetic", "kind_of_order_is_decided_in_this_method": false}, "notes_on_the_results": {"notes": ["At Zn1, a coarser mesh of k-points changes the gradient by 7%.", "At Zn2, a coarser mesh of k-points changes the gradient by 7%.", "At Zr1, Zr2 and Pd, a coarser mesh of k-points may change the gradient by up to a quarter, or by 0.04 × 10²¹ V/m² where it is small.", "The remaining notes are on the crystal's structure and ground state.", "The magnetic order is undecided, since the lowest states are too close to rank with confidence. DFT often gives a metal weak moments that the real one lacks, so this one's may not be real."]}, "run_times": {"this_property": ["Our DFT code, r²SCAN single point with electric field gradients, 2 runs (8 atoms, spin-polarised): 42 s (1,350 k-points) and 57 s (2,592 k-points) on 16 vCPUs (AMD EPYC)."]}}